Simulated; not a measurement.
{"series": "Wet etching by water, with 3 further water molecules: Si(CH₃)₂ in a ring of O and SiH₂", "what_changes": "the ring's size", "about": "These values are gathered from the members' own records, and the series may have further members that aren't given here. A pair of members is compared in the methods that have both. The methods disagree on it if two put it in opposite orders, each by more than any stated margin, and it's otherwise too close to tell if one is within that margin. Signs are counted likewise. A percentage is null where the mean size is within the margin. Agreement between methods doesn't show that they're right.", "quantities": [{"quantity": "the free-energy barrier at 25 °C, in kJ/mol, as the largest rise from the separate reactants, their complex or an intermediate", "methods_and_checks": ["Each cluster is a free molecule, whose name gives the bond that breaks after a dash, or as atoms 1 and 2 of its SMILES, and one step's rate isn't a film's etch rate. The functionals' values are def2-TZVPD single points by PySCF 2.15.1, in SMD water unless another continuum is named, on B3LYP-D4's structures, which a learned potential proposed, and with B3LYP-D4's vibrations. Any CCSD(T) is Psi4 1.11's DLPNO, with MP2's correction to the basis limit and ωB97M-V's solvation. The separate reactants are the cluster alone, and the etchant with its waters, each at 1 mol/L but for water, which is pure. Every method's barrier is along the path whose top is the lowest found by ωB97M-V, though it may start from a minimum beside that path, and every method's highest free energy is on that same path, which needn't be the lowest by the other methods. These calculations missed their check against measurements. ωB97M-V's barriers are 13 kJ/mol (17%) off on average for molecules in water, and order 49 of 53 clearly different pairs rightly, but its differences are about as far off as the measured ones are large. Against films' etch rates it's 27 kJ/mol (30%) off for Si, Ge and their compounds, and 44 (54%) too low for metals' oxides. It orders only 24 of 35 clear pairs of films rightly, and wrongly makes nitride faster than silica in dilute HF, and Ge slower than Si in H₂O₂."], "members": [{"member": "Si(CH₃)₂–O in the ring Si(CH₃)₂O(SiH₂O)", "note": "Associative.", "ωB97M-V": 52.9, "PBE0-D3(BJ)": 53.3, "r²SCAN-D4": 45.9, "LC-ωPBE-D3(BJ)": 56.5, "CCSD(T)": 59.5, "ωB97M-V in C-PCM": 64.5}, {"member": "Si(CH₃)₂–O in the ring Si(CH₃)₂O(SiH₂O)₂", "note": "Direct.", "ωB97M-V": 131.5, "PBE0-D3(BJ)": 130.7, "r²SCAN-D4": 120.6, "LC-ωPBE-D3(BJ)": 133.0, "ωB97M-V in C-PCM": 142.5}, {"member": "Si(CH₃)₂–O in the ring Si(CH₃)₂O(SiH₂O)₃", "note": "Direct.", "ωB97M-V": 130.7, "PBE0-D3(BJ)": 128.4, "r²SCAN-D4": 118.0, "LC-ωPBE-D3(BJ)": 128.5, "ωB97M-V in C-PCM": 143.2}], "agreement": {"margin": 4.0, "all methods": {"on_each_member's_sign": {"agree": 3, "disagree": 0}, "on_each_pair's_order": {"agree": 2, "disagree": 0, "too_close_to_tell": 1}}, "PBE0-D3(BJ) against ωB97M-V": {"on_each_member's_sign": {"agree": 3, "disagree": 0}, "on_each_pair's_order": {"agree": 2, "disagree": 0, "too_close_to_tell": 1}, "mean_difference": -0.9, "mean_absolute_difference_as_percent_of_the_mean_size": 1.1, "mean_absolute_difference_in_changes_between_members_as_percent_of_their_mean_size": 3.4}, "r²SCAN-D4 against ωB97M-V": {"on_each_member's_sign": {"agree": 3, "disagree": 0}, "on_each_pair's_order": {"agree": 2, "disagree": 0, "too_close_to_tell": 1}, "mean_difference": -10.2, "mean_absolute_difference_as_percent_of_the_mean_size": 9.7, "mean_absolute_difference_in_changes_between_members_as_percent_of_their_mean_size": 7.3}, "LC-ωPBE-D3(BJ) against ωB97M-V": {"on_each_member's_sign": {"agree": 3, "disagree": 0}, "on_each_pair's_order": {"agree": 2, "disagree": 0, "too_close_to_tell": 1}, "mean_difference": 0.967, "mean_absolute_difference_as_percent_of_the_mean_size": 2.3, "mean_absolute_difference_in_changes_between_members_as_percent_of_their_mean_size": 7.4}, "ωB97M-V in C-PCM against ωB97M-V": {"on_each_member's_sign": {"agree": 3, "disagree": 0}, "on_each_pair's_order": {"agree": 2, "disagree": 0, "too_close_to_tell": 1}, "mean_difference": 11.7, "mean_absolute_difference_as_percent_of_the_mean_size": 11.1, "mean_absolute_difference_in_changes_between_members_as_percent_of_their_mean_size": 1.9}}}, {"quantity": "the path's highest free energy above the separate reactants at 25 °C, in kJ/mol", "methods_and_checks": ["Each cluster is a free molecule, whose name gives the bond that breaks after a dash, or as atoms 1 and 2 of its SMILES, and one step's rate isn't a film's etch rate. The functionals' values are def2-TZVPD single points by PySCF 2.15.1, in SMD water unless another continuum is named, on B3LYP-D4's structures, which a learned potential proposed, and with B3LYP-D4's vibrations. Any CCSD(T) is Psi4 1.11's DLPNO, with MP2's correction to the basis limit and ωB97M-V's solvation. The separate reactants are the cluster alone, and the etchant with its waters, each at 1 mol/L but for water, which is pure. Every method's barrier is along the path whose top is the lowest found by ωB97M-V, though it may start from a minimum beside that path, and every method's highest free energy is on that same path, which needn't be the lowest by the other methods. These calculations missed their check against measurements. ωB97M-V's barriers are 13 kJ/mol (17%) off on average for molecules in water, and order 49 of 53 clearly different pairs rightly, but its differences are about as far off as the measured ones are large. Against films' etch rates it's 27 kJ/mol (30%) off for Si, Ge and their compounds, and 44 (54%) too low for metals' oxides. It orders only 24 of 35 clear pairs of films rightly, and wrongly makes nitride faster than silica in dilute HF, and Ge slower than Si in H₂O₂."], "members": [{"member": "Si(CH₃)₂–O in the ring Si(CH₃)₂O(SiH₂O)", "ωB97M-V": 52.9, "PBE0-D3(BJ)": 53.3, "r²SCAN-D4": 45.9, "LC-ωPBE-D3(BJ)": 56.5, "CCSD(T)": 59.5, "ωB97M-V in C-PCM": 64.5}, {"member": "Si(CH₃)₂–O in the ring Si(CH₃)₂O(SiH₂O)₂", "ωB97M-V": 131.5, "PBE0-D3(BJ)": 130.7, "r²SCAN-D4": 120.6, "LC-ωPBE-D3(BJ)": 133.0, "ωB97M-V in C-PCM": 142.5}, {"member": "Si(CH₃)₂–O in the ring Si(CH₃)₂O(SiH₂O)₃", "ωB97M-V": 130.7, "PBE0-D3(BJ)": 128.4, "r²SCAN-D4": 118.0, "LC-ωPBE-D3(BJ)": 128.5, "ωB97M-V in C-PCM": 143.2}], "agreement": {"margin": 4.0, "all methods": {"on_each_member's_sign": {"agree": 3, "disagree": 0}, "on_each_pair's_order": {"agree": 2, "disagree": 0, "too_close_to_tell": 1}}, "PBE0-D3(BJ) against ωB97M-V": {"on_each_member's_sign": {"agree": 3, "disagree": 0}, "on_each_pair's_order": {"agree": 2, "disagree": 0, "too_close_to_tell": 1}, "mean_difference": -0.9, "mean_absolute_difference_as_percent_of_the_mean_size": 1.1, "mean_absolute_difference_in_changes_between_members_as_percent_of_their_mean_size": 3.4}, "r²SCAN-D4 against ωB97M-V": {"on_each_member's_sign": {"agree": 3, "disagree": 0}, "on_each_pair's_order": {"agree": 2, "disagree": 0, "too_close_to_tell": 1}, "mean_difference": -10.2, "mean_absolute_difference_as_percent_of_the_mean_size": 9.7, "mean_absolute_difference_in_changes_between_members_as_percent_of_their_mean_size": 7.3}, "LC-ωPBE-D3(BJ) against ωB97M-V": {"on_each_member's_sign": {"agree": 3, "disagree": 0}, "on_each_pair's_order": {"agree": 2, "disagree": 0, "too_close_to_tell": 1}, "mean_difference": 0.967, "mean_absolute_difference_as_percent_of_the_mean_size": 2.3, "mean_absolute_difference_in_changes_between_members_as_percent_of_their_mean_size": 7.4}, "ωB97M-V in C-PCM against ωB97M-V": {"on_each_member's_sign": {"agree": 3, "disagree": 0}, "on_each_pair's_order": {"agree": 2, "disagree": 0, "too_close_to_tell": 1}, "mean_difference": 11.7, "mean_absolute_difference_as_percent_of_the_mean_size": 11.1, "mean_absolute_difference_in_changes_between_members_as_percent_of_their_mean_size": 1.9}}}, {"quantity": "the free energy of the whole reaction with the neutral reagent, between separate molecules with no explicit water at 25 °C, in kJ/mol", "methods_and_checks": ["Each cluster is a free molecule, whose name gives the bond that breaks after a dash, or as atoms 1 and 2 of its SMILES, and one step's rate isn't a film's etch rate. The functionals' values are def2-TZVPD single points by PySCF 2.15.1, in SMD water unless another continuum is named, on B3LYP-D4's structures, which a learned potential proposed, and with B3LYP-D4's vibrations. Any CCSD(T) is Psi4 1.11's DLPNO, with MP2's correction to the basis limit and ωB97M-V's solvation. The separate reactants are the cluster alone, and the etchant with its waters, each at 1 mol/L but for water, which is pure.", "Against eight measured equilibria, ωB97M-V's net reactions are 28 kJ/mol (109%) too favourable for the four in which HF replaces a borate's OH, and 6 (47%) off on average for the rest."], "members": [{"member": "Si(CH₃)₂–O in the ring Si(CH₃)₂O(SiH₂O)", "ωB97M-V": -78.6, "PBE0-D3(BJ)": -77.4, "r²SCAN-D4": -82.1, "LC-ωPBE-D3(BJ)": -77.0, "CCSD(T)": -79.1, "ωB97M-V in C-PCM": -83.6}, {"member": "Si(CH₃)₂–O in the ring Si(CH₃)₂O(SiH₂O)₂", "ωB97M-V": 13.0, "PBE0-D3(BJ)": 10.1, "r²SCAN-D4": 8.2, "LC-ωPBE-D3(BJ)": 14.8, "CCSD(T)": 16.1, "ωB97M-V in C-PCM": 11.7}, {"member": "Si(CH₃)₂–O in the ring Si(CH₃)₂O(SiH₂O)₃", "ωB97M-V": 28.4, "PBE0-D3(BJ)": 25.8, "r²SCAN-D4": 24.9, "LC-ωPBE-D3(BJ)": 30.0, "CCSD(T)": 32.2, "ωB97M-V in C-PCM": 27.4}], "agreement": {"margin": 4.0, "all methods": {"on_each_member's_sign": {"agree": 3, "disagree": 0}, "on_each_pair's_order": {"agree": 3, "disagree": 0}}, "PBE0-D3(BJ) against ωB97M-V": {"on_each_member's_sign": {"agree": 3, "disagree": 0}, "on_each_pair's_order": {"agree": 3, "disagree": 0}, "mean_difference": -1.43, "mean_absolute_difference_as_percent_of_the_mean_size": 5.6, "mean_absolute_difference_in_changes_between_members_as_percent_of_their_mean_size": 3.8}, "r²SCAN-D4 against ωB97M-V": {"on_each_member's_sign": {"agree": 3, "disagree": 0}, "on_each_pair's_order": {"agree": 3, "disagree": 0}, "mean_difference": -3.93, "mean_absolute_difference_as_percent_of_the_mean_size": 9.8, "mean_absolute_difference_in_changes_between_members_as_percent_of_their_mean_size": 1.2}, "LC-ωPBE-D3(BJ) against ωB97M-V": {"on_each_member's_sign": {"agree": 3, "disagree": 0}, "on_each_pair's_order": {"agree": 3, "disagree": 0}, "mean_difference": 1.67, "mean_absolute_difference_as_percent_of_the_mean_size": 4.2, "mean_absolute_difference_in_changes_between_members_as_percent_of_their_mean_size": 0.2}, "CCSD(T) against ωB97M-V": {"on_each_member's_sign": {"agree": 3, "disagree": 0}, "on_each_pair's_order": {"agree": 3, "disagree": 0}, "mean_difference": 2.13, "mean_absolute_difference_as_percent_of_the_mean_size": 6.2, "mean_absolute_difference_in_changes_between_members_as_percent_of_their_mean_size": 4.0}, "ωB97M-V in C-PCM against ωB97M-V": {"on_each_member's_sign": {"agree": 3, "disagree": 0}, "on_each_pair's_order": {"agree": 3, "disagree": 0}, "mean_difference": -2.43, "mean_absolute_difference_as_percent_of_the_mean_size": 6.1, "mean_absolute_difference_in_changes_between_members_as_percent_of_their_mean_size": 3.7}}}]}